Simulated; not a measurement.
{"material": "monolayer BiOI on CuZn(110)", "family": "contacts to monolayer semiconductors", "design": {"channel": "BiOI", "contact": "CuZn", "face": null}, "system": "monolayer BiOI on CuZn(110)", "channel": "BiOI", "contact": "CuZn", "contact_structure": "B2", "contact_face": "(110)", "method": "One unstrained sheet on a slab of the contact, relaxed in r²SCAN+rVV10 by our DFT code, with 0.1 eV of Gaussian smearing, from a structure that the learned potential PET-MAD had chosen and relaxed. The Fermi level and the electrostatic potential are from r²SCAN+rVV10 single points in our DFT code. The work of separation is from r²SCAN+rVV10 single points on the whole and its two parts, in our DFT code. The free sheet's HSE06 band edges, from our DFT code, with spin–orbit shifts from HSE06 runs with and without the coupling in our DFT code, are placed by the electrostatic potential at the sheet's innermost atoms. The values are the cells' weighted mean. The check against measurements used spin–orbit shifts from r²SCAN+rVV10 in VASP, and wasn't repeated with the shifts that are used here.", "check_against_measurements": {"summary": "Against published spectra of 18 monolayers on clean conductors (such as those of Bruix et al.), hole barriers were 0.20 eV off (root mean square, and 0.64 at worst), and the change from one channel to another 0.13 eV off, while three monolayer transistors' electron barriers (Xing et al. and Liu et al.) were 0.16 to 0.63 eV under the calculated ones. The change from one contact to another is much less sure: in those spectra it was 0.23 eV off, no better than predicting no change (0.20), and in devices, mostly of thicker flakes that were calculated as one sheet, it was 0.34 eV off against 0.42, a gain that rests on one laboratory's series, with only 5 of 14 large calculated changes measured at half their size or more. One more measured contact gave no result, as its relaxation didn't settle. A later comparison, with one spectrum each of MoSSe, WSSe, PtTe₂, phosphorene, arsenene and PbI₂ (such as that of Sakano et al.), was worse: their hole barriers were 0.38 eV off (0.73 for phosphorene), and a change of channel 0.41 eV, against 0.73 for predicting none. Beyond those, only the dichalcogenides of Mo and W, PtSe₂, InSe and GaSe were compared. The other properties, the metallic compounds and most of the other contacts weren't.", "properties": {"electron barrier": {"bar": "missed, with an error of 0.23 eV in a change of contact in spectra, against 0.20 for predicting no change, though it met the bar in devices and, over all the spectra, for a change of channel", "least_change_taken_as_resolved": "0.45 eV"}, "hole barrier": {"bar": "missed, with an error of 0.23 eV in a change of contact in spectra, against 0.20 for predicting no change, though it met the bar in devices and, over all the spectra, for a change of channel", "least_change_taken_as_resolved": "0.45 eV"}}, "failed": {"a barrier's change between two contacts, against spectra": "an error in a change of 0.23 eV, against a bar of 0.40 and 0.20 for predicting no change, though it beat that against devices"}}, "limits": "This is an ideal, clean and static contact to an undoped sheet, unlike a metal that is evaporated straight onto one. The free sheet's edges are moved rigidly, which leaves out the contact's screening of the gap and the mixing of their states. Barriers read from transistors can be far lower. Only pure Fe, Co and Ni have spin, and no charge density wave is looked for, though a contact's free top layer can relax into one. The sheet can shift one thin slab's work function by up to about 0.3 eV.", "caution": "Some of these results are doubtful; see the notes after them.", "definitions": "The electron barrier is the sheet's conduction edge less the Fermi level, and the hole barrier the Fermi level less its valence edge. The spacing is between the two facing planes of atoms. The work of separation parts the two without letting either relax.", "free_sheet": {"structure": "matlockite type", "lattice_A": [3.984, 3.984], "ionisation_energy_eV": 6.767, "electron_affinity_eV": 4.824}, "values": {"electron_barrier_eV": -0.408, "hole_barrier_eV": 2.351, "work_function_of_slab_underside_eV": 4.801, "vacuum_level_change_on_adding_sheet_eV": -0.361, "rigid_work_of_separation_J_per_m2": 0.337, "spacing_between_outer_planes_A": 3.286}, "cells": [{"contact_thickness": "5 planes", "contact_strains": [0.0284, -0.0304], "area_A2": 47.63, "weight": 0.5, "values": {"electron_barrier_eV": -0.393, "hole_barrier_eV": 2.336, "work_function_of_slab_underside_eV": 4.812, "vacuum_level_change_on_adding_sheet_eV": -0.359, "rigid_work_of_separation_J_per_m2": 0.336, "spacing_between_outer_planes_A": 3.245}, "largest_force_eV_per_A": 0.004, "structure_from_learned_potential": {"cell_A": [[3.984, 3.984, 0.0], [-7.969, 3.984, 0.0], [0.0, 0.0, 31.921]], "symbols": ["Bi", "I", "Bi", "O", "O", "I", "Bi", "I", "Bi", "O", "O", "I", "Bi", "I", "Bi", "O", "O", "I", "Zn", "Zn", "Zn", "Zn", "Cu", "Cu", "Cu", "Cu", "Zn", "Zn", "Zn", "Zn", "Cu", "Cu", "Cu", "Cu", "Zn", "Zn", "Zn", "Zn", "Cu", "Cu", "Cu", "Cu", "Zn", "Zn", "Zn", "Zn", "Cu", "Cu", "Cu", "Cu", "Zn", "Zn", "Zn", "Zn", "Cu", "Cu", "Cu", "Cu"], "positions_A": [[-6.928, 8.904, 23.057], [-4.935, 10.885, 24.921], [-4.928, 10.885, 20.625], [-6.924, 10.889, 21.808], [-4.935, 8.902, 21.814], [-6.897, 8.882, 18.646], [-2.938, 4.914, 23.057], [-0.951, 6.901, 24.92], [-0.958, 6.914, 20.625], [-2.936, 6.903, 21.817], [-0.948, 4.913, 21.806], [-2.956, 4.94, 18.646], [-2.941, 8.902, 23.062], [-0.951, 10.886, 24.915], [-0.95, 10.891, 20.624], [-2.943, 10.892, 21.816], [-0.946, 8.895, 21.815], [-2.929, 8.899, 18.695], [-0.024, -0.016, 15.565], [-2.994, 2.991, 15.533], [2.011, 2.019, 15.562], [-0.995, 4.988, 15.531], [-0.501, 2.496, 15.725], [-3.48, 5.476, 15.842], [1.486, 4.494, 15.847], [-5.484, 3.493, 15.731], [-2.49, 6.475, 13.72], [-1.494, 1.494, 13.72], [-4.482, 4.482, 13.72], [0.498, 3.486, 13.72], [0.996, 0.996, 13.324], [-1.992, 3.984, 13.324], [2.988, 2.988, 13.324], [-3.984, 1.992, 13.324], [-0.996, 4.981, 11.231], [0.0, 0.0, 11.231], [-2.988, 2.988, 11.231], [1.992, 1.992, 11.231], [-5.479, 3.486, 11.64], [-0.498, 2.49, 11.64], [-3.486, 5.479, 11.64], [1.494, 4.482, 11.64], [0.498, 3.486, 9.493], [-2.49, 6.475, 9.493], [-1.494, 1.494, 9.493], [-4.482, 4.482, 9.493], [-3.984, 1.992, 9.114], [0.996, 0.996, 9.114], [-1.992, 3.984, 9.114], [2.988, 2.988, 9.114], [1.992, 1.992, 7.0], [-0.996, 4.981, 7.0], [0.0, 0.0, 7.0], [-2.988, 2.988, 7.0], [1.494, 4.482, 7.383], [-5.479, 3.486, 7.383], [-0.498, 2.49, 7.383], [-3.486, 5.479, 7.383]]}, "structure_after_dft": {"cell_A": [[3.984, 3.984, 0.0], [-7.969, 3.984, 0.0], [0.0, 0.0, 31.921]], "symbols": ["Bi", "I", "Bi", "O", "O", "I", "Bi", "I", "Bi", "O", "O", "I", "Bi", "I", "Bi", "O", "O", "I", "Zn", "Zn", "Zn", "Zn", "Cu", "Cu", "Cu", "Cu", "Zn", "Zn", "Zn", "Zn", "Cu", "Cu", "Cu", "Cu", "Zn", "Zn", "Zn", "Zn", "Cu", "Cu", "Cu", "Cu", "Zn", "Zn", "Zn", "Zn", "Cu", "Cu", "Cu", "Cu", "Zn", "Zn", "Zn", "Zn", "Cu", "Cu", "Cu", "Cu"], "positions_A": [[-6.924, 8.901, 23.127], [-4.93, 10.891, 24.972], [-4.928, 10.889, 20.694], [-6.922, 10.891, 21.899], [-4.931, 8.901, 21.902], [-6.909, 8.887, 18.797], [-2.936, 4.913, 23.127], [-0.946, 6.907, 24.972], [-0.948, 6.909, 20.694], [-2.936, 6.906, 21.903], [-0.945, 4.914, 21.898], [-2.952, 4.929, 18.802], [-2.938, 8.899, 23.13], [-0.946, 10.891, 24.969], [-0.946, 10.891, 20.696], [-2.94, 10.892, 21.902], [-0.945, 8.897, 21.902], [-2.937, 8.898, 18.83], [-0.008, -0.008, 15.515], [-2.989, 2.988, 15.498], [2.0, 2.001, 15.514], [-0.996, 4.982, 15.503], [-0.5, 2.493, 15.593], [-3.484, 5.477, 15.645], [1.49, 4.485, 15.653], [-5.478, 3.484, 15.595], [-2.49, 6.475, 13.594], [-1.494, 1.494, 13.594], [-4.482, 4.482, 13.594], [0.498, 3.486, 13.594], [0.996, 0.996, 13.331], [-1.992, 3.984, 13.331], [2.988, 2.988, 13.331], [-3.984, 1.992, 13.331], [-0.996, 4.981, 11.247], [0.0, 0.0, 11.247], [-2.988, 2.988, 11.247], [1.992, 1.992, 11.247], [-5.479, 3.486, 11.539], [-0.498, 2.49, 11.539], [-3.486, 5.479, 11.539], [1.494, 4.482, 11.539], [0.498, 3.486, 9.428], [-2.49, 6.475, 9.428], [-1.494, 1.494, 9.428], [-4.482, 4.482, 9.428], [-3.984, 1.992, 9.148], [0.996, 0.996, 9.148], [-1.992, 3.984, 9.148], [2.988, 2.988, 9.148], [1.992, 1.992, 7.048], [-0.996, 4.981, 7.048], [0.0, 0.0, 7.048], [-2.988, 2.988, 7.048], [1.494, 4.482, 7.359], [-5.479, 3.486, 7.359], [-0.498, 2.49, 7.359], [-3.486, 5.479, 7.359]]}}, {"contact_thickness": "6 planes", "contact_strains": [0.0284, -0.0304], "area_A2": 47.63, "weight": 0.5, "values": {"electron_barrier_eV": -0.423, "hole_barrier_eV": 2.366, "work_function_of_slab_underside_eV": 4.791, "vacuum_level_change_on_adding_sheet_eV": -0.363, "rigid_work_of_separation_J_per_m2": 0.338, "spacing_between_outer_planes_A": 3.326}, "largest_force_eV_per_A": 0.003, "structure_from_learned_potential": {"cell_A": [[3.984, 3.984, 0.0], [-7.969, 3.984, 0.0], [0.0, 0.0, 34.195]], "symbols": ["Bi", "I", "Bi", "O", "O", "I", "Bi", "I", "Bi", "O", "O", "I", "Bi", "I", "Bi", "O", "O", "I", "Zn", "Zn", "Zn", "Zn", "Cu", "Cu", "Cu", "Cu", "Zn", "Zn", "Zn", "Zn", "Cu", "Cu", "Cu", "Cu", "Zn", "Zn", "Zn", "Zn", "Cu", "Cu", "Cu", "Cu", "Zn", "Zn", "Zn", "Zn", "Cu", "Cu", "Cu", "Cu", "Zn", "Zn", "Zn", "Zn", "Cu", "Cu", "Cu", "Cu", "Zn", "Zn", "Zn", "Zn", "Cu", "Cu", "Cu", "Cu"], "positions_A": [[-4.613, 8.492, 25.331], [-2.621, 10.471, 27.194], [-2.609, 10.467, 22.901], [-4.607, 10.475, 24.084], [-2.616, 8.486, 24.088], [-4.591, 8.48, 20.94], [-0.621, 4.5, 25.33], [1.363, 6.487, 27.194], [1.356, 6.502, 22.903], [-0.623, 6.493, 24.09], [1.368, 4.501, 24.083], [-0.626, 4.514, 20.956], [-0.623, 8.489, 25.339], [1.364, 10.471, 27.19], [1.365, 10.48, 22.894], [-0.625, 10.476, 24.09], [1.367, 8.484, 24.088], [-0.621, 8.484, 20.917], [-0.007, 0.008, 18.04], [-2.992, 2.992, 17.973], [1.986, 2.0, 17.978], [-1.003, 4.986, 18.048], [-0.5, 2.496, 17.558], [-3.466, 5.508, 17.575], [1.483, 4.483, 17.558], [-5.508, 3.466, 17.579], [-2.49, 6.475, 15.461], [-1.494, 1.494, 15.461], [-4.482, 4.482, 15.461], [0.498, 3.486, 15.461], [0.996, 0.996, 15.905], [-1.992, 3.984, 15.905], [2.988, 2.988, 15.905], [-3.984, 1.992, 15.905], [-0.996, 4.981, 13.757], [0.0, 0.0, 13.757], [-2.988, 2.988, 13.757], [1.992, 1.992, 13.757], [-5.479, 3.486, 13.322], [-0.498, 2.49, 13.322], [-3.486, 5.479, 13.322], [1.494, 4.482, 13.322], [0.498, 3.486, 11.234], [-2.49, 6.475, 11.234], [-1.494, 1.494, 11.234], [-4.482, 4.482, 11.234], [-3.984, 1.992, 11.657], [0.996, 0.996, 11.657], [-1.992, 3.984, 11.657], [2.988, 2.988, 11.657], [1.992, 1.992, 9.501], [-0.996, 4.981, 9.501], [0.0, 0.0, 9.501], [-2.988, 2.988, 9.501], [1.494, 4.482, 9.113], [-5.479, 3.486, 9.113], [-0.498, 2.49, 9.113], [-3.486, 5.479, 9.113], [-4.482, 4.482, 7.0], [0.498, 3.486, 7.0], [-2.49, 6.475, 7.0], [-1.494, 1.494, 7.0], [2.988, 2.988, 7.386], [-3.984, 1.992, 7.386], [0.996, 0.996, 7.386], [-1.992, 3.984, 7.386]]}, "structure_after_dft": {"cell_A": [[3.984, 3.984, 0.0], [-7.969, 3.984, 0.0], [0.0, 0.0, 34.195]], "symbols": ["Bi", "I", "Bi", "O", "O", "I", "Bi", "I", "Bi", "O", "O", "I", "Bi", "I", "Bi", "O", "O", "I", "Zn", "Zn", "Zn", "Zn", "Cu", "Cu", "Cu", "Cu", "Zn", "Zn", "Zn", "Zn", "Cu", "Cu", "Cu", "Cu", "Zn", "Zn", "Zn", "Zn", "Cu", "Cu", "Cu", "Cu", "Zn", "Zn", "Zn", "Zn", "Cu", "Cu", "Cu", "Cu", "Zn", "Zn", "Zn", "Zn", "Cu", "Cu", "Cu", "Cu", "Zn", "Zn", "Zn", "Zn", "Cu", "Cu", "Cu", "Cu"], "positions_A": [[-4.604, 8.487, 25.355], [-2.61, 10.478, 27.199], [-2.604, 10.47, 22.924], [-4.601, 10.477, 24.127], [-2.608, 8.485, 24.13], [-4.597, 8.484, 21.044], [-0.616, 4.499, 25.355], [1.376, 6.492, 27.199], [1.369, 6.498, 22.925], [-0.617, 6.493, 24.129], [1.375, 4.501, 24.128], [-0.618, 4.504, 21.048], [-0.617, 8.485, 25.358], [1.375, 10.477, 27.198], [1.374, 10.478, 22.917], [-0.617, 10.476, 24.129], [1.374, 8.485, 24.13], [-0.617, 8.485, 21.026], [0.002, -0.004, 17.882], [-2.985, 2.984, 17.84], [1.986, 1.999, 17.843], [-1.0, 4.984, 17.888], [-0.497, 2.492, 17.556], [-3.477, 5.492, 17.568], [1.492, 4.483, 17.559], [-5.49, 3.475, 17.57], [-2.49, 6.475, 15.48], [-1.494, 1.494, 15.48], [-4.482, 4.482, 15.48], [0.498, 3.486, 15.48], [0.996, 0.996, 15.763], [-1.992, 3.984, 15.763], [2.988, 2.988, 15.763], [-3.984, 1.992, 15.763], [-0.996, 4.981, 13.674], [0.0, 0.0, 13.674], [-2.988, 2.988, 13.674], [1.992, 1.992, 13.674], [-5.479, 3.486, 13.363], [-0.498, 2.49, 13.363], [-3.486, 5.479, 13.363], [1.494, 4.482, 13.363], [0.498, 3.486, 11.286], [-2.49, 6.475, 11.286], [-1.494, 1.494, 11.286], [-4.482, 4.482, 11.286], [-3.984, 1.992, 11.594], [0.996, 0.996, 11.594], [-1.992, 3.984, 11.594], [2.988, 2.988, 11.594], [1.992, 1.992, 9.472], [-0.996, 4.981, 9.472], [0.0, 0.0, 9.472], [-2.988, 2.988, 9.472], [1.494, 4.482, 9.198], [-5.479, 3.486, 9.198], [-0.498, 2.49, 9.198], [-3.486, 5.479, 9.198], [-4.482, 4.482, 7.087], [0.498, 3.486, 7.087], [-2.49, 6.475, 7.087], [-1.494, 1.494, 7.087], [2.988, 2.988, 7.386], [-3.984, 1.992, 7.386], [0.996, 0.996, 7.386], [-1.992, 3.984, 7.386]]}}], "notes_on_the_results": {"notes": ["in the first cell, the slab has buckled inside, so that in one of its inner planes, which was built flat, two elements lie 0.29 Å apart in height", "in the second cell, the slab has buckled inside, so that in one of its inner planes, which was built flat, two elements lie 0.31 Å apart in height", "in the slab's own method the sheet's conduction edge lies at −0.25 eV from the Fermi level, so with 0.1 eV of smearing electrons enter that band and hold the Fermi level there; the electron barrier uses HSE06's edge with its spin–orbit shift, which lies at −0.16 eV from that one", "a negative electron barrier means that there is none, and its size is overstated, by up to 0.16 eV, since in the slab's own method, which has no spin–orbit coupling, that band begins to fill so much later"]}, "run_times": ["starting structure from the learned potential PET-MAD, 2 runs (58 to 66 atoms): 29 to 38 s each on 16 vCPUs (AMD EPYC, Intel Xeon).", "r²SCAN+rVV10 relaxation in our DFT code, 2 runs (58 to 66 atoms): 718 to 856 s each on 16 vCPUs (Intel Xeon).", "r²SCAN+rVV10 single point in our DFT code, 2 runs (58 to 66 atoms): 236 to 258 s each on 16 vCPUs (AMD EPYC).", "r²SCAN+rVV10 single points on the whole and its two parts in our DFT code, 2 runs (58 to 66 atoms): 165 to 232 s each on 16 vCPUs (AMD EPYC).", "HSE06 run on the free sheet of BiOI for its spin–orbit shifts, without the coupling, started from r²SCAN, in our DFT code (6 atoms): 30 s on 16 vCPUs (Intel Xeon).", "HSE06 run on the free sheet of BiOI for its spin–orbit shifts, with the coupling, started from r²SCAN, in our DFT code (6 atoms): 369 s on 16 vCPUs (Intel Xeon)."]}